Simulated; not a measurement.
{"material": "Cd₀.₇₅Mg₀.₂₅Se₀.₆₈₇₅Te₀.₃₁₂₅/GaSb on GaSb(110)", "family": "junctions between semiconductors of different families", "design": {"substrate": "GaSb", "face": "110", "first": "Cd0.75Mg0.25Se0.6875Te0.3125", "second": "GaSb"}, "junction": "Cd₀.₇₅Mg₀.₂₅Se₀.₆₈₇₅Te₀.₃₁₂₅/GaSb on GaSb(110)", "substrate": "GaSb", "face": "110", "method": "VASP. Each layer is strained to the substrate's lattice and relaxed in r²SCAN+rVV10. Its band edges are HSE06's, plus the shift that spin–orbit coupling gives the valence edge in r²SCAN. A superlattice of the two, relaxed in r²SCAN, lines them up. An alloy's conduction edge is the centre of its lowest unfolded valley. Its valence edge comes from the centre of its cell's three top levels, split again by the standard three-band formula, with its parents' calculated splitting under this strain and the cell's own strength of spin–orbit coupling.", "check_against_measurements": {"summary": "Against 14 measured junctions between families, the barrier for holes missed by 0.38 eV on average and by up to 0.75. Ten have germanium or its tin alloy as one side, six of them from one laboratory, and all ten steps came out too large in size. Only two join a III–V to a II–VI, and both came out about 0.2 eV too small. The other two, with silicon and copper chloride, came out 0.6 eV too small, and silicon-rich layers were left out of these rules after that was seen. Ten were measured on (001), where the offset depends on the interface's make-up, and all were calculated on (110). Barriers for electrons missed by 0.34 on average, their changes were no better than predicting none, and the gaps weren't scored.", "properties": {"barrier for holes": {"bar": "missed, with values 0.38 eV off on average against a bar of 0.34, though its error in a change is 0.17 where predicting no change has 0.49", "least_change_taken_as_resolved": "0.65 eV"}}, "failed": {"barrier for electrons": "an error in a change of 0.34 eV, against a bar of 0.17 and 0.33 for predicting no change"}}, "limits": "The atoms are at rest and the interfaces abrupt. Each layer is taken as coherent and uniform, whether or not it could be grown so. This method's gaps are mostly too small, by up to about 0.3 eV in cubic III–V compounds, 0.5 in cubic II–VI ones and 0.9 in ZnO, so it can close a narrow gap that is really open. Real interfaces between families mix and dope each other, which is left out. Against the centre of the top levels in cells of 256 atoms, in r²SCAN without spin–orbit coupling, an alloy's valence edge was mostly within 0.04 eV, but up to 0.12 too low in alloys of very unlike anions, whose highest, partly localised level lay up to 0.18 above it. The small cell also mixes the valleys, so the conduction edge can lie 0.3 eV above the cell's lowest level, and is then uncertain by about 0.1.", "definition": "A barrier is the step in energy that a carrier meets in passing from the first layer into the second, as the mean of the superlattice's two interfaces. For electrons it is the second layer's conduction edge less the first's, and for holes the first layer's valence edge less the second's.", "barriers_eV": {"HSE06": {"electrons": 0.295, "holes": -1.178}, "HSE06 with spin–orbit coupling": {"electrons": 0.295, "holes": -1.231}}, "alignment_as_calculated": "of type II, with electrons in the first layer and holes in the second, whose edges lie 0.30 eV apart (within the method's error of touching), though its smaller barrier is near enough to zero for the method's error to change the type", "first_layer": {"material": "Cd0.75Mg0.25Se0.6875Te0.3125", "cell": "one special quasirandom structure of 32 atoms", "unstrained_a_by_Vegards_law_A": 6.207, "mean_strain_in_plane_percent": -1.58, "strain_along_growth_axis_percent": 1.55, "mean_tensile_stress_in_plane_GPa": -1.1, "mean_bond_lengths_A": {"Cd–Se": 2.651, "Cd–Te": 2.785, "Mg–Se": 2.57, "Mg–Te": 2.754}, "band_gap_eV": {"HSE06": 1.698, "HSE06 with spin–orbit coupling": 1.529}, "HSE06_valleys_above_conduction_edge_eV": {"Γ": [0.0], "L": [1.57, 1.59, 1.41, 1.42], "X": [1.86, 1.86, 1.72], "Δ": [1.98, 1.97, 1.84]}, "splitting_of_top_two_valence_bands_from_its_parents_under_this_strain_eV": 0.092, "small_cells_own_highest_level_above_the_valence_edge_eV": 0.009, "structure_before_relaxing": {"cell_A": [[8.639, 0.0, 0.0], [0.0, 12.218, 0.0], [0.0, 0.0, 8.862]], "symbols": ["Cd", "Se", "Cd", "Se", "Mg", "Se", "Cd", "Se", "Cd", "Se", "Cd", "Te", "Mg", "Se", "Cd", "Te", "Cd", "Te", "Cd", "Se", "Cd", "Se", "Cd", "Se", "Cd", "Se", "Cd", "Se", "Mg", "Te", "Mg", "Te"], "positions_A": [[0.0, 0.0, 1.108], [0.0, 1.527, 3.323], [2.16, 3.054, 3.323], [2.16, 4.582, 1.108], [0.0, 0.0, 5.539], [0.0, 1.527, 7.754], [2.16, 3.054, 7.754], [2.16, 4.582, 5.539], [0.0, 6.109, 1.108], [0.0, 7.636, 3.323], [2.16, 9.164, 3.323], [2.16, 10.691, 1.108], [0.0, 6.109, 5.539], [0.0, 7.636, 7.754], [2.16, 9.164, 7.754], [2.16, 10.691, 5.539], [4.32, 0.0, 1.108], [4.32, 1.527, 3.323], [6.48, 3.054, 3.323], [6.48, 4.582, 1.108], [4.32, 0.0, 5.539], [4.32, 1.527, 7.754], [6.48, 3.054, 7.754], [6.48, 4.582, 5.539], [4.32, 6.109, 1.108], [4.32, 7.636, 3.323], [6.48, 9.164, 3.323], [6.48, 10.691, 1.108], [4.32, 6.109, 5.539], [4.32, 7.636, 7.754], [6.48, 9.164, 7.754], [6.48, 10.691, 5.539]]}, "structure_after_relaxing": {"cell_A": [[8.639, 0.0, 0.0], [0.0, 12.218, 0.0], [0.0, 0.0, 8.914]], "symbols": ["Cd", "Se", "Cd", "Se", "Mg", "Se", "Cd", "Se", "Cd", "Se", "Cd", "Te", "Mg", "Se", "Cd", "Te", "Cd", "Te", "Cd", "Se", "Cd", "Se", "Cd", "Se", "Cd", "Se", "Cd", "Se", "Mg", "Te", "Mg", "Te"], "positions_A": [[-0.088, 0.125, 1.123], [-0.02, 1.55, 3.37], [2.047, 3.182, 3.353], [2.113, 4.568, 1.104], [-0.005, 0.254, 5.581], [-0.017, 1.575, 7.787], [2.139, 3.13, 7.787], [2.112, 4.649, 5.578], [-0.005, 6.137, 1.104], [-0.032, 7.484, 3.387], [2.158, 8.977, 3.354], [2.125, 10.641, 1.112], [-0.011, 6.116, 5.588], [-0.082, 7.508, 7.757], [2.061, 9.034, 7.761], [2.087, 10.705, 5.546], [4.413, 0.012, 1.002], [4.331, 1.589, 3.318], [6.583, 3.211, 3.36], [6.516, 4.565, 1.102], [4.349, 0.083, 5.671], [4.329, 1.628, 7.813], [6.492, 3.156, 7.772], [6.519, 4.652, 5.574], [4.313, 6.024, 1.177], [4.35, 7.49, 3.38], [6.482, 9.098, 3.3], [6.519, 10.622, 1.106], [4.321, 5.968, 5.449], [4.387, 7.52, 7.743], [6.609, 9.143, 7.936], [6.578, 10.657, 5.627]]}}, "second_layer": {"material": "GaSb", "cell": "four atoms", "unstrained_a_by_Vegards_law_A": 6.109, "mean_strain_in_plane_percent": 0.0, "strain_along_growth_axis_percent": 0.0, "mean_tensile_stress_in_plane_GPa": -0.1, "mean_bond_lengths_A": {"Ga–Sb": 2.645}, "band_gap_eV": {"HSE06": 0.815, "HSE06 with spin–orbit coupling": 0.593}, "HSE06_valleys_above_conduction_edge_eV": {"Γ": [-0.0], "L": [0.19, 0.19, 0.19, 0.19], "Δ": [0.55, 0.55, 0.55], "X": [0.6, 0.6, 0.6]}, "r2SCAN_splitting_of_top_two_valence_bands_eV": 0.0, "structure_before_relaxing": {"cell_A": [[4.32, 0.0, 0.0], [0.0, 6.109, 0.0], [0.0, 0.0, 4.32]], "symbols": ["Ga", "Sb", "Ga", "Sb"], "positions_A": [[0.0, 0.0, 1.08], [0.0, 1.527, 3.24], [2.16, 3.054, 3.24], [2.16, 4.582, 1.08]]}, "structure_after_relaxing": {"cell_A": [[4.32, 0.0, 0.0], [0.0, 6.109, 0.0], [0.0, 0.0, 4.32]], "symbols": ["Ga", "Sb", "Ga", "Sb"], "positions_A": [[0.0, 0.0, 1.08], [0.0, 1.527, 3.24], [2.16, 3.054, 3.24], [2.16, 4.582, 1.08]]}}, "superlattice_before_relaxing": {"cell_A": [[8.639, 0.0, 0.0], [0.0, 12.218, 0.0], [0.0, 0.0, 35.106]], "symbols": ["Cd", "Se", "Cd", "Se", "Mg", "Se", "Cd", "Se", "Cd", "Se", "Cd", "Te", "Mg", "Se", "Cd", "Te", "Cd", "Te", "Cd", "Se", "Cd", "Se", "Cd", "Se", "Cd", "Se", "Cd", "Se", "Mg", "Te", "Mg", "Te", "Cd", "Se", "Cd", "Se", "Mg", "Se", "Cd", "Se", "Cd", "Se", "Cd", "Te", "Mg", "Se", "Cd", "Te", "Cd", "Te", "Cd", "Se", "Cd", "Se", "Cd", "Se", "Cd", "Se", "Cd", "Se", "Mg", "Te", "Mg", "Te", "Ga", "Sb", "Ga", "Sb", "Ga", "Sb", "Ga", "Sb", "Ga", "Sb", "Ga", "Sb", "Ga", "Sb", "Ga", "Sb", "Ga", "Sb", "Ga", "Sb", "Ga", "Sb", "Ga", "Sb", "Ga", "Sb", "Ga", "Sb", "Ga", "Sb", "Ga", "Sb", "Ga", "Sb", "Ga", "Sb", "Ga", "Sb", "Ga", "Sb", "Ga", "Sb", "Ga", "Sb", "Ga", "Sb", "Ga", "Sb", "Ga", "Sb", "Ga", "Sb", "Ga", "Sb", "Ga", "Sb", "Ga", "Sb", "Ga", "Sb", "Ga", "Sb", "Ga", "Sb"], "positions_A": [[8.552, 0.125, 1.123], [8.619, 1.55, 3.37], [2.047, 3.182, 3.353], [2.113, 4.568, 1.104], [8.634, 0.254, 5.581], [8.622, 1.575, 7.787], [2.139, 3.13, 7.787], [2.112, 4.649, 5.578], [8.634, 6.137, 1.104], [8.608, 7.484, 3.387], [2.158, 8.977, 3.354], [2.125, 10.641, 1.112], [8.628, 6.116, 5.588], [8.558, 7.508, 7.757], [2.061, 9.034, 7.761], [2.087, 10.705, 5.546], [4.413, 0.012, 1.002], [4.331, 1.589, 3.318], [6.583, 3.211, 3.36], [6.516, 4.565, 1.102], [4.349, 0.083, 5.671], [4.329, 1.628, 7.813], [6.492, 3.156, 7.772], [6.519, 4.652, 5.574], [4.313, 6.024, 1.177], [4.35, 7.49, 3.38], [6.482, 9.098, 3.3], [6.519, 10.622, 1.106], [4.321, 5.968, 5.449], [4.387, 7.52, 7.743], [6.609, 9.143, 7.936], [6.578, 10.657, 5.627], [8.552, 0.125, 10.037], [8.619, 1.55, 12.284], [2.047, 3.182, 12.266], [2.113, 4.568, 10.018], [8.634, 0.254, 14.495], [8.622, 1.575, 16.701], [2.139, 3.13, 16.7], [2.112, 4.649, 14.492], [8.634, 6.137, 10.017], [8.608, 7.484, 12.301], [2.158, 8.977, 12.268], [2.125, 10.641, 10.026], [8.628, 6.116, 14.502], [8.558, 7.508, 16.67], [2.061, 9.034, 16.675], [2.087, 10.705, 14.46], [4.413, 0.012, 9.915], [4.331, 1.589, 12.232], [6.583, 3.211, 12.274], [6.516, 4.565, 10.016], [4.349, 0.083, 14.584], [4.329, 1.628, 16.727], [6.492, 3.156, 16.686], [6.519, 4.652, 14.488], [4.313, 6.024, 10.091], [4.35, 7.49, 12.293], [6.482, 9.098, 12.213], [6.519, 10.622, 10.019], [4.321, 5.968, 14.363], [4.387, 7.52, 16.657], [6.609, 9.143, 16.85], [6.578, 10.657, 14.541], [0.0, -0.0, 18.908], [0.0, 1.527, 21.067], [2.16, 3.054, 21.067], [2.16, 4.582, 18.908], [0.0, -0.0, 23.227], [0.0, 1.527, 25.387], [2.16, 3.054, 25.387], [2.16, 4.582, 23.227], [0.0, -0.0, 27.547], [0.0, 1.527, 29.707], [2.16, 3.054, 29.707], [2.16, 4.582, 27.547], [0.0, -0.0, 31.867], [0.0, 1.527, 34.027], [2.16, 3.054, 34.027], [2.16, 4.582, 31.867], [0.0, 6.109, 18.908], [0.0, 7.636, 21.067], [2.16, 9.164, 21.067], [2.16, 10.691, 18.908], [0.0, 6.109, 23.227], [0.0, 7.636, 25.387], [2.16, 9.164, 25.387], [2.16, 10.691, 23.227], [0.0, 6.109, 27.547], [0.0, 7.636, 29.707], [2.16, 9.164, 29.707], [2.16, 10.691, 27.547], [0.0, 6.109, 31.867], [0.0, 7.636, 34.027], [2.16, 9.164, 34.027], [2.16, 10.691, 31.867], [4.32, -0.0, 18.908], [4.32, 1.527, 21.067], [6.48, 3.054, 21.067], [6.48, 4.582, 18.908], [4.32, -0.0, 23.227], [4.32, 1.527, 25.387], [6.48, 3.054, 25.387], [6.48, 4.582, 23.227], [4.32, -0.0, 27.547], [4.32, 1.527, 29.707], [6.48, 3.054, 29.707], [6.48, 4.582, 27.547], [4.32, -0.0, 31.867], [4.32, 1.527, 34.027], [6.48, 3.054, 34.027], [6.48, 4.582, 31.867], [4.32, 6.109, 18.908], [4.32, 7.636, 21.067], [6.48, 9.164, 21.067], [6.48, 10.691, 18.908], [4.32, 6.109, 23.227], [4.32, 7.636, 25.387], [6.48, 9.164, 25.387], [6.48, 10.691, 23.227], [4.32, 6.109, 27.547], [4.32, 7.636, 29.707], [6.48, 9.164, 29.707], [6.48, 10.691, 27.547], [4.32, 6.109, 31.867], [4.32, 7.636, 34.027], [6.48, 9.164, 34.027], [6.48, 10.691, 31.867]]}, "superlattice_after_relaxing": {"cell_A": [[8.639, 0.0, 0.0], [0.0, 12.218, 0.0], [0.0, 0.0, 35.106]], "symbols": ["Cd", "Se", "Cd", "Se", "Mg", "Se", "Cd", "Se", "Cd", "Se", "Cd", "Te", "Mg", "Se", "Cd", "Te", "Cd", "Te", "Cd", "Se", "Cd", "Se", "Cd", "Se", "Cd", "Se", "Cd", "Se", "Mg", "Te", "Mg", "Te", "Cd", "Se", "Cd", "Se", "Mg", "Se", "Cd", "Se", "Cd", "Se", "Cd", "Te", "Mg", "Se", "Cd", "Te", "Cd", "Te", "Cd", "Se", "Cd", "Se", "Cd", "Se", "Cd", "Se", "Cd", "Se", "Mg", "Te", "Mg", "Te", "Ga", "Sb", "Ga", "Sb", "Ga", "Sb", "Ga", "Sb", "Ga", "Sb", "Ga", "Sb", "Ga", "Sb", "Ga", "Sb", "Ga", "Sb", "Ga", "Sb", "Ga", "Sb", "Ga", "Sb", "Ga", "Sb", "Ga", "Sb", "Ga", "Sb", "Ga", "Sb", "Ga", "Sb", "Ga", "Sb", "Ga", "Sb", "Ga", "Sb", "Ga", "Sb", "Ga", "Sb", "Ga", "Sb", "Ga", "Sb", "Ga", "Sb", "Ga", "Sb", "Ga", "Sb", "Ga", "Sb", "Ga", "Sb", "Ga", "Sb", "Ga", "Sb", "Ga", "Sb"], "positions_A": [[8.543, -0.012, 1.161], [8.619, 1.415, 3.419], [2.063, 3.023, 3.327], [2.141, 4.443, 1.058], [8.611, 0.092, 5.598], [8.625, 1.394, 7.803], [2.145, 2.949, 7.77], [2.117, 4.477, 5.57], [8.645, 6.06, 1.047], [8.613, 7.262, 3.427], [2.16, 8.749, 3.341], [2.141, 10.486, 1.123], [8.625, 5.921, 5.62], [8.566, 7.333, 7.77], [2.061, 8.881, 7.731], [2.069, 10.538, 5.5], [4.425, -0.101, 1.04], [4.338, 1.429, 3.388], [6.574, 3.065, 3.31], [6.497, 4.459, 1.028], [4.345, -0.105, 5.724], [4.333, 1.442, 7.858], [6.494, 2.975, 7.765], [6.518, 4.47, 5.563], [4.313, 6.015, 1.042], [4.35, 7.271, 3.391], [6.485, 8.859, 3.275], [6.506, 10.449, 1.101], [4.327, 5.786, 5.475], [4.386, 7.357, 7.746], [6.617, 8.965, 7.888], [6.576, 10.473, 5.578], [8.56, -0.056, 10.053], [8.619, 1.384, 12.295], [2.062, 3.0, 12.242], [2.123, 4.389, 10.001], [8.626, 0.077, 14.491], [8.64, 1.401, 16.719], [2.143, 3.03, 16.72], [2.12, 4.478, 14.453], [8.642, 5.955, 10.032], [8.611, 7.295, 12.324], [2.159, 8.792, 12.267], [2.131, 10.457, 10.024], [8.64, 5.931, 14.525], [8.627, 7.36, 16.734], [2.056, 9.06, 16.851], [2.061, 10.512, 14.464], [4.416, -0.164, 9.97], [4.341, 1.398, 12.3], [6.578, 3.048, 12.271], [6.515, 4.39, 10.009], [4.331, -0.137, 14.65], [4.317, 1.442, 16.793], [6.494, 3.022, 16.739], [6.522, 4.486, 14.492], [4.316, 5.858, 10.096], [4.355, 7.309, 12.311], [6.489, 8.906, 12.142], [6.525, 10.442, 9.97], [4.322, 5.795, 14.384], [4.336, 7.419, 16.674], [6.628, 8.954, 16.741], [6.581, 10.473, 14.459], [-0.026, 0.131, 18.902], [-0.006, 1.699, 21.043], [2.151, 3.219, 21.101], [2.148, 4.693, 18.934], [-0.002, 0.166, 23.206], [-0.003, 1.709, 25.366], [2.156, 3.241, 25.405], [2.159, 4.766, 23.241], [-0.001, 0.179, 27.528], [0.001, 1.7, 29.695], [2.158, 3.231, 29.74], [2.156, 4.76, 27.573], [-0.004, 0.197, 31.869], [-0.018, 1.662, 34.059], [2.151, 3.153, 34.039], [2.161, 4.756, 31.913], [-0.005, 6.198, 18.952], [-0.007, 7.85, 21.022], [2.155, 9.377, 21.088], [2.146, 10.864, 18.922], [-0.002, 6.295, 23.178], [-0.003, 7.808, 25.356], [2.157, 9.33, 25.404], [2.161, 10.866, 23.259], [-0.002, 6.288, 27.521], [0.001, 7.817, 29.68], [2.158, 9.351, 29.714], [2.157, 10.869, 27.549], [-0.006, 6.276, 31.825], [-0.011, 7.76, 33.986], [2.155, 9.226, 33.9], [2.163, 10.895, 31.864], [4.336, 0.118, 18.902], [4.319, 1.698, 21.036], [6.481, 3.218, 21.115], [6.487, 4.686, 18.948], [4.319, 0.175, 23.203], [4.319, 1.715, 25.36], [6.479, 3.242, 25.402], [6.476, 4.769, 23.245], [4.319, 0.175, 27.51], [4.316, 1.702, 29.67], [6.478, 3.219, 29.724], [6.481, 4.758, 27.568], [4.322, 0.212, 31.843], [4.332, 1.671, 34.028], [6.483, 3.183, 34.0], [6.476, 4.76, 31.875], [4.32, 6.158, 19.017], [4.321, 7.846, 21.048], [6.477, 9.396, 21.051], [6.484, 10.809, 18.828], [4.318, 6.301, 23.204], [4.318, 7.808, 25.38], [6.478, 9.335, 25.404], [6.475, 10.865, 23.246], [4.319, 6.282, 27.538], [4.315, 7.818, 29.689], [6.478, 9.345, 29.74], [6.479, 10.867, 27.564], [4.323, 6.289, 31.84], [4.329, 7.763, 34.009], [6.484, 9.277, 34.01], [6.474, 10.89, 31.905]]}, "run_times": ["r²SCAN+rVV10 relaxation of a strained layer in VASP, 2 runs (4 to 32 atoms): 118 to 4,137 s each on 16 vCPUs (AMD EPYC).", "r²SCAN and HSE06 levels of a strained layer in VASP, 2 runs (4 to 32 atoms): 167 to 2,696 s each on 16 vCPUs (AMD EPYC, Intel Xeon).", "r²SCAN levels of a strained layer, without and with spin–orbit coupling, in VASP, 2 runs (4 to 32 atoms): 142 to 1,019 s each on 16 vCPUs (AMD EPYC).", "r²SCAN relaxation of the superlattice in VASP (128 atoms): 2,917 s on 60 vCPUs (Intel Xeon)."]}